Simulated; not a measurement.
{"series": "The residual resistivity of amorphous Ta–Ti–N with about 40 at.% N", "what_changes": "the share of Ti, in place of Ta", "about": "These values are gathered from the members' own records, and the series may have further members that aren't given here. A pair of members is compared in the methods that have both. The methods disagree on it if two put it in opposite orders, each by more than any stated margin, and it's otherwise too close to tell if one is within that margin. Signs are counted likewise. A percentage is null where the mean size is within the margin. Agreement between methods doesn't show that they're right.", "quantities": [{"quantity": "the residual resistivity, in µΩ·cm", "methods_and_checks": ["The Kubo–Greenwood formula on plane-wave DFT in VASP, with our own extrapolation from an added scattering rate η to none, in three glasses of about 140 atoms that a learned potential quenched, with their atoms at rest after relaxations by a learned potential and then PBEsol. The cells' scatter leaves a value unsure by several per cent or more, in all the methods alike, so close members' order is unsure. We haven't tested the size of the glass's cell, or the speed of its quench. This method missed its lab check on glasses. r²SCAN (or PBEsol, for one with moments) was off by a factor of 1.5 on average, where our limit for passing is 1.35, against the measured resistivities of 14 amorphous alloys of transition metals with Si, Al or N. It was too low for 12 of them, and sevenfold too low for the richest in Si. It also put two of Ti with Si in the wrong order, among three pairs that differ only in composition. All were of two elements, only one had N, and none had Cu, Ru, Rh, Ir, B, C, O or two transition metals."], "members": [{"member": "12.1 at.% Ti", "note": "A glass has some crystalline order, by its bonds' orientations or its Bragg peaks.", "r²SCAN": 235.0, "PBEsol": 218.0, "LDA": 215.0}, {"member": "24.3 at.% Ti", "note": "A glass has some crystalline order, by its bonds' orientations or its Bragg peaks.", "r²SCAN": 237.0, "PBEsol": 220.0, "LDA": 216.0}, {"member": "35.7 at.% Ti", "note": "A glass began to crystallise in its first quench, and was cooled again faster.", "r²SCAN": 224.0, "PBEsol": 209.0, "LDA": 206.0}], "agreement": {"margin": 10.0, "all methods": {"on_each_member's_sign": {"agree": 3, "disagree": 0}, "on_each_pair's_order": {"agree": 0, "disagree": 0, "too_close_to_tell": 3}}, "PBEsol against r²SCAN": {"on_each_member's_sign": {"agree": 3, "disagree": 0}, "on_each_pair's_order": {"agree": 1, "disagree": 0, "too_close_to_tell": 2}, "mean_difference": -16.3, "mean_absolute_difference_as_percent_of_the_mean_size": 7.0, "mean_absolute_difference_in_changes_between_members_as_percent_of_their_mean_size": null}, "LDA against r²SCAN": {"on_each_member's_sign": {"agree": 3, "disagree": 0}, "on_each_pair's_order": {"agree": 0, "disagree": 0, "too_close_to_tell": 3}, "mean_difference": -19.7, "mean_absolute_difference_as_percent_of_the_mean_size": 8.5, "mean_absolute_difference_in_changes_between_members_as_percent_of_their_mean_size": null}}}]}